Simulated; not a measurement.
{"formula": "CdThMo3O12", "space_group": "P6_3/m", "property": "Bader charges", "method": {"name": "r²SCAN, with Bader's analysis of the density", "program": "our DFT code", "known_error": "In our tests on over 100 crystals, our DFT code's and VASP's mean charges of an element differed by 0.01 e in the median, and by about 0.3 e at most, in perchlorates, where our DFT code's match a calculation with all the electrons."}, "notes": ["Sites are numbered by element in the order of the structure's list, and are given only where an element's atoms differ by 0.05 e or more.", "A Bader charge is not an oxidation state: in a salt it's usually smaller, and in an alloy it also counts how the atoms share the space.", "Our own script averages the atoms' charges, and gives any maximum of the density on a bond between two like atoms of a non-metal or metalloid to those atoms.", "The values leave out spin–orbit coupling.", "The remaining notes are on the crystal's structure and ground state.", "In a wide-gap oxide of Ti, V, Nb, Ta, Mo or W, the gap in r²SCAN is typically 0 to 15% below the measured edge of absorption, by our tests."], "values": {"mean_charges_e": {"Cd": 1.43, "Th": 2.99, "Mo": 2.75, "O": -1.06}, "charges_of_unlike_sites_e": {"O1": -1.02, "O2": -1.1, "O3": -1.05}, "mean_basin_volumes_Å3": {"Cd": 15.3, "Th": 16.5, "Mo": 11.2, "O": 16.5}}, "structure": {"cell": {"a": 9.832, "c": 6.359}, "sites": [["Cd", "2b", 0, 0, 0], ["Th", "2c", "1/3", "2/3", 0.25], ["Mo", "6h", 0.3879, 0.0973, 0.25], ["O", "6h", 0.0487, 0.4887, 0.25], ["O", "6h", 0.1783, 0.0176, 0.25], ["O", "12i", 0.2152, 0.7478, 0.5255]], "relaxed_in": "r²SCAN", "starting_structure": "a measured one from the Crystallography Open Database"}, "ground_state": {"method": "r²SCAN", "program": "our DFT code", "energy_above_hull_meV_per_atom": 0, "magnetic_order": "none"}, "run_times": {"this_property": ["Our DFT code, r²SCAN single point with Bader charges (34 atoms, 96 k-points): 19 s on 16 vCPUs (AMD EPYC)."]}}